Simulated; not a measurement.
{"title": "Selective deposition: binding and first reactions of ZnEt₂ [diethylzinc] on bare Mo(110)", "notation": "A star marks what is bound to the surface. Et is ethyl.", "series": [{"series": "Selective deposition: ZnEt₂ [diethylzinc] on each surface", "what_changes": "the surface"}, {"series": "Selective deposition: each precursor on bare Mo(110)", "what_changes": "the precursor"}], "method": {"slab": "The slab was cut from the bulk crystal, with 4 atomic layers. The lowest 2 are held at the bulk's places. For this record DFT relaxed all but the 32 held atoms of the slab's 64 (Mo₆₄), in a periodic cell of 10.89 by 10.89 Å at 109° (1.12 nm²) that is 30 Å high.", "dft": "Plane-wave PAW DFT, with a cutoff of 510 eV (around which the plane waves fade out), a 3×3 mesh of k-points centred on Γ, Gaussian smearing of 0.2 eV and a dipole correction. Each gas is one molecule in a box, at the same cutoff. Structures were converged on r²SCAN+rVV10's own forces, to 0.03 eV/Å unless a doubt says otherwise, by our optimiser, in which a learned potential only chooses the next point. Each energy is then a single point with a search for lower electronic states, magnetic ones included. The values in optB88-vdW, rev-vdW-DF2 and RPBE are such single points on r²SCAN+rVV10's structures, and not those methods' own minima or saddles. RPBE has no dispersion term, so can put a state that dispersion binds, as it does a large adsorbed molecule, far too high.", "search_for_poses": "Poses of the whole molecule were proposed by the learned potential PET-MAD-S 1.6.0 and another learned potential, from 240 starts and by brief heating. DFT relaxed 7 of the lowest. The bound state is the lowest that stayed whole, of those and of the reactions' own starts, and a lower one may exist.", "search_for_reactions": "The sorts of reaction were chosen by rule, from the molecule's groups and the face's sites. Each was searched with the potential PET-MAD (PET-MAD-S 1.6, learned from r²SCAN without spin), with D3(BJ) added, from many docked starts at a few sites of each kind and from the lowest poses, by climbing from half-made bonds and by driving them. DFT followed the likeliest paths of the likeliest sorts, going by their tops and by how firmly their products are held. A product is its own path's, and a lower one may lie at another site. A saddle has a negative curvature in DFT, and was followed down on both sides. No barrier was searched for between the gas, the bound state and a path's own start. A lower path, or another reaction altogether, may exist.", "warnings": "The optimiser's points go through the program's interface for dynamics, which can warn of a trajectory's energy whenever the search jumps to an unrelated structure. A real change of electronic state at a given structure shows against its single point, and is then listed as a doubt.", "states": "All of these are r²SCAN+rVV10's, unless a key names another method. An atom's number is its place in the cell, and a bonded neighbour is any atom within about 1.3 times the sum of the covalent radii, which at a saddle can be a mere contact. Energies count from the surface before the step, with any arriving gas far away. An imaginary wavenumber is from DFT's curvature along a direction that the optimiser's model gave, so its size is a lower limit. Where a molecule has no bound empty level, its LUMO is a state of its box. A d band's centre is taken from 10 eV below the Fermi level to 5 eV above. The dipole is the whole cell's, and is positive where its positive end is on top. Lists of vibrations hold the other atoms still, and so can give a smaller imaginary one. Positions are those of the molecule and the atoms that hold it, with the vacuum along +z."}, "known_errors": ["This method's transition states missed our check against measurements: r²SCAN+rVV10 put 18 of 19, mostly of small molecules on silicon and metals, lower against the gas than experiments do, and was off by 0.38 eV on average (76% of their mean size, or 3.7 decades in a rate at 250 °C), and rev-vdW-DF2 by 0.30 eV (59%). A second check judged r²SCAN+rVV10's mean errors by pass marks that we fixed beforehand. Its measurements are mostly of small molecules, and its desorptions mostly of weakly bound ones, near 200 K. The 55 free-energy barriers to desorption from metals were 22% off, mostly too high, which passes, but is no better than guessing one value for all (rev-vdW-DF2 was 30% off, mostly too low, and misses). Without Au and Ag r²SCAN+rVV10's error is 32%, which would miss. The 31 on bare oxides and graphite were 18% off, which passes (rev-vdW-DF2 was 29% off, and misses). The 20 prefactors of desorption were 1.5 decades off, mostly too high, which only just passes, but is no better than guessing one value for all. The 16 free-energy barriers to a first reaction on metals were 26% off, mostly too low, which misses (rev-vdW-DF2 was 26% off, mostly too low, and misses). The 14 free-energy barriers to a layer's decomposition on metals were 51% off, mostly too high, which misses, and is no better than guessing one value for all (rev-vdW-DF2 was 50% off, and misses). The worst was four times too high, in a perfect layer that left its fragments no free site, and 3 more layers gave no value. The 10 chances that a precursor reacts at a collision were 4.2 decades off, too high in 8, which misses, and is no better than guessing one value for all (rev-vdW-DF2 was 4.0 decades off, too high in 8, and misses). About half of those references are our estimates from the dose that saturates a face, whereas the calculation is for its best site. The 12 chances that H₂ or CH₄ reacts at a collision with a metal were 1.6 decades off, too high in 12, which passes (rev-vdW-DF2 was 1.0 decades off, too high in 10, and passes). The 43 full layers' densities were 27% off, which misses. On metals the outcome was right for 42 of 43 molecules that react on heating, and 18 of 27 that leave whole, which misses. Another 5 of its slowest cases hadn't ended. No rate was checked for a precursor of Mo, Ru or Hf, on a native oxide, or for any precursor on a layer.", "In r²SCAN+rVV10, 39 bound states moved by 0.02 eV on average (1% of the binding), and by 0.2 eV at most. The tops of 34 fastest reactions moved by 0.11 eV (11% of the barrier): four were lower by 0.1 to 0.5 eV, and three were higher, the worst by 0.8 and 1.2 eV. Once a slower reaction's top fell by 0.5 eV, which made it the fastest. Both searches share their potentials and their rules for sites, so they can miss the same path.", "Outside the rates, energies are electronic ones, extrapolated to no smearing, with no zero-point, thermal or entropy terms and no spin–orbit coupling. They hold for this slab and coverage, and the slab's size wasn't varied for this case.", "The face is one ideal slab, without steps, defects or impurities other than any that its description names, and it carries one such molecule in each cell.", "These are calculated steps on ideal slabs, and no forecast of whether or where a film grows, even where the methods agree. A rule that we built on such steps called 22 of 50 published cases of selective deposition rightly (44%), where always saying “no selectivity” gets 25."], "binding": {"value": {"quantity": "adsorption energy, which is negative where it binds. With its sign turned it's the barrier to desorption, if none lies in the way of adsorption", "eV": {"r²SCAN+rVV10": -2.04, "optB88-vdW": -1.68, "rev-vdW-DF2": -1.68, "RPBE": -0.37}, "agreement": "The slab's 3 methods with dispersion agree on the sign, and span 0.36 eV, or 18% of r²SCAN+rVV10's value. RPBE, without dispersion, has the same sign as r²SCAN+rVV10."}, "relaxed_poses_above_the_lowest_in_r²SCAN+rVV10_eV": "0.00 (it reacted), 0.08 (it reacted), 0.81, 0.81, 0.82, 0.83, 1.01. These are the relaxations' own energies, before any search for a lower magnetic state.", "held_by": "4 bonds between its Zn and the face's Mo and 1 bond between its C and the face's Mo", "shortest_distances_Å": {"its Zn to the face's Mo": 2.58, "its C to the face's Mo": 2.37}, "its_most_stretched_bond": "Zn–C, by 15%", "states": {"the surface alone": {"bonded_neighbours_Å": {"Mo49": "10 Mo at 2.65 to 3.15", "Mo64": "10 Mo at 2.65 to 3.15"}, "bader_charges_e": {"Mo49": -0.07, "Mo64": -0.07}, "work_function_eV": 4.74, "d_band_centres_from_the_fermi_level_eV": {"Mo49": -0.34, "Mo64": -0.34}, "dipole_e_Å": 0.08}, "the free molecule": {"bonded_neighbours_Å": {"Zn65": "C67 1.93, C74 1.93"}, "bader_charges_e": {"Zn65": 0.78}, "homo_lumo_gap_eV": {"r²SCAN+rVV10": 5.15}}, "the bound molecule": {"bonded_neighbours_Å": {"Mo49": "Zn65 2.58, 10 Mo at 2.65 to 3.22", "Mo64": "C74 2.37, Zn65 2.58, 10 Mo at 2.73 to 3.22", "Zn65": "C67 1.98, C74 2.22, Mo49 2.58, Mo64 2.58, Mo61 3.03, Mo52 3.10"}, "bader_charges_e": {"Mo49": 0.01, "Mo64": 0.23, "Zn65": 0.37, "sum over the atoms from the gas": -0.44}, "work_function_eV": 4.22, "dipole_e_Å": 0.39}}, "vibrations": {"method": "r²SCAN+rVV10, harmonic, with imaginary wavenumbers written as negative", "moving_atoms": "C4H10Zn", "zero_point_energy_less_the_reactants_eV": -0.05, "wavenumbers_per_cm": [3067, 3063, 3046, 3039, 3002, 2994, 2980, 2971, 2817, 2676, 1519, 1486, 1482, 1438, 1426, 1394, 1390, 1350, 1236, 1222, 1179, 1147, 1004, 997, 955, 948, 904, 862, 608, 495, 464, 365, 341, 250, 219, 210, 207, 140, 122, 101, 78, 64, 53, 35, 16]}, "positions_Å": "Mo49 3.66 5.17 12.60; Mo52 4.55 2.58 12.57; Mo61 0.91 5.13 12.59; Mo63 2.73 -0.02 12.63; Mo64 1.80 2.55 12.74; Zn65 2.75 3.95 14.69; C66 4.83 4.06 16.70; C67 3.75 4.94 16.08; H68 5.35 4.57 17.52; H69 4.42 3.13 17.11; H70 5.58 3.78 15.96; H71 4.18 5.87 15.68; H72 2.99 5.24 16.82; C73 2.47 0.75 15.39; C74 1.71 2.03 15.05; H75 3.55 0.88 15.36; H76 2.21 0.34 16.37; H77 2.19 -0.11 14.71; H78 0.63 1.84 15.04; H79 1.81 2.69 15.94"}, "reactions": [{"sort": "scission of one of its C–H bonds", "equation": "ZnEt₂ → C₄H₉Zn* + H*, by C–H scission", "reacting_bonds": {"where_the_path's_search_began": "at a C bonded to one C, two H and one Zn, over one Mo atom", "bonds_to_break": ["C67–H71"], "pairs_that_the_search_drew_together": ["H71–Mo52", "C67–Mo52"]}, "outcome": "One saddle was found on the path. The product has a lower form, which a learned potential found and DFT relaxed, and the way to it wasn't calculated. The reaction energy is that form's.", "values": [{"quantity": "barrier, from the bound molecule to the highest saddle", "eV": {"r²SCAN+rVV10": 0.32, "optB88-vdW": 0.28, "rev-vdW-DF2": 0.26, "RPBE": 0.18}, "agreement": "The slab's 3 methods with dispersion span 0.06 eV, or 19% of r²SCAN+rVV10's value."}, {"quantity": "energy of the highest saddle, from the reactants apart", "eV": {"r²SCAN+rVV10": -1.72, "optB88-vdW": -1.4, "rev-vdW-DF2": -1.42, "RPBE": -0.19}, "agreement": "The slab's 3 methods with dispersion agree on the sign, and span 0.32 eV, or 19% of r²SCAN+rVV10's value. RPBE, without dispersion, has the same sign as r²SCAN+rVV10."}, {"quantity": "reaction energy with all the products on the surface, from the reactants apart", "eV": {"r²SCAN+rVV10": -3.25, "optB88-vdW": -2.74, "rev-vdW-DF2": -2.85, "RPBE": -1.48}, "agreement": "The slab's 3 methods with dispersion agree on the sign, and span 0.51 eV, or 16% of r²SCAN+rVV10's value. RPBE, without dispersion, has the same sign as r²SCAN+rVV10."}], "states": [{"state": "the path's start", "is": "a minimum", "energy_eV": -2.03, "lengths_Å": {"C67–H71": 1.16, "H71–Mo52": 1.99, "C67–Mo52": 2.28}, "bonded_neighbours_Å": {"Mo52": "H71 1.99, C67 2.28, 10 Mo at 2.73 to 3.27, Zn65 2.76", "C67": "H72 1.09, H71 1.16, C66 1.52, Zn65 2.18, Mo52 2.28", "H71": "C67 1.16, Mo52 1.99"}, "bader_charges_e": {"Mo52": 0.27, "C67": -0.4, "H71": -0.07, "sum over the atoms from the gas": -0.39}, "work_function_eV": 4.4, "dipole_e_Å": 0.28, "other_bonds_since_the_reactants": "Mo51–Zn65, Mo52–Zn65, Mo55–Zn65 and Mo56–Zn65 formed"}, {"state": "the saddle", "is": "a saddle", "energy_eV": -1.72, "lengths_Å": {"C67–H71": 1.66, "H71–Mo52": 1.85, "C67–Mo52": 2.1}, "imaginary_wavenumber_per_cm": 782, "bonded_neighbours_Å": {"Mo52": "H71 1.85, C67 2.10, Zn65 2.75, 10 Mo at 2.75 to 3.27", "C67": "H72 1.10, C66 1.51, Mo52 2.10, Zn65 2.26", "H71": "Mo52 1.85"}, "bader_charges_e": {"Mo52": 0.42, "C67": -0.44, "H71": -0.27, "sum over the atoms from the gas": -0.62}, "work_function_eV": 4.43, "dipole_e_Å": 0.26, "other_bonds_since_the_reactants": "Mo51–Zn65, Mo52–Zn65, Mo55–Zn65 and Mo56–Zn65 formed"}, {"state": "the path's end", "is": "a minimum", "energy_eV": -1.9, "lengths_Å": {"C67–H71": 2.36, "H71–Mo52": 1.96, "C67–Mo52": 2.03}, "bonded_neighbours_Å": {"Mo52": "H71 1.96, C67 2.03, 10 Mo at 2.74 to 3.41, Zn65 2.78", "C67": "H72 1.10, C66 1.50, Mo52 2.03, Zn65 2.19", "H71": "Mo64 1.95, Mo49 1.95, Mo52 1.96"}, "bader_charges_e": {"Mo52": 0.54, "C67": -0.53, "H71": -0.45, "sum over the atoms from the gas": -0.89}, "work_function_eV": 4.47, "dipole_e_Å": 0.24, "other_bonds_since_the_reactants": "Mo49–H71, Mo51–Zn65, Mo52–Zn65, Mo55–Zn65, Mo56–Zn65 and Mo64–H71 formed"}, {"state": "the settled product", "bonded_neighbours_Å": {"Mo52": "H72 2.01, C67 2.26, 10 Mo at 2.67 to 3.14", "C67": "H72 1.15, C66 1.51, Mo56 2.17, Mo53 2.24, Mo52 2.26", "H71": "Mo61 1.92, Mo49 2.03, Mo64 2.04"}, "bader_charges_e": {"Mo52": 0.21, "C67": -0.76, "H71": -0.5}, "work_function_eV": 4.41, "dipole_e_Å": 0.26}], "vibrations_at_its_top": {"method": "r²SCAN+rVV10, harmonic, with imaginary wavenumbers written as negative", "moving_atoms": "C4H10Zn", "zero_point_energy_less_the_reactants_eV": -0.19, "wavenumbers_per_cm": [3069, 3062, 3043, 3038, 3035, 3021, 2996, 2979, 2973, 1486, 1478, 1468, 1453, 1451, 1437, 1388, 1369, 1244, 1239, 1141, 1046, 1014, 986, 948, 939, 908, 841, 649, 586, 500, 468, 288, 257, 229, 224, 195, 143, 130, 92, 74, 65, 56, 44, 20, -784]}, "positions_Å": {"the saddle": "Mo51 5.43 -0.06 12.55; Mo52 4.57 2.54 12.85; Mo55 8.14 0.02 12.64; Mo56 7.31 2.60 12.55; Zn65 6.23 1.38 14.72; C66 4.70 3.75 15.91; C67 4.38 2.65 14.94; H68 3.79 4.32 16.16; H69 5.07 3.34 16.85; H70 5.44 4.45 15.52; H71 3.32 3.40 13.90; H72 3.70 1.92 15.40; C73 7.90 -0.14 16.58; C74 6.83 0.94 16.54; H75 8.79 0.17 16.01; H76 8.24 -0.35 17.60; H77 7.55 -1.08 16.15; H78 5.94 0.64 17.12; H79 7.19 1.88 16.97", "the settled product": "Mo49 3.57 5.18 12.61; Mo51 5.43 -0.02 12.57; Mo52 4.55 2.58 12.62; Mo53 6.33 5.14 12.70; Mo55 8.17 0.01 12.62; Mo56 7.32 2.54 12.65; Mo61 0.89 5.15 12.61; Mo64 1.86 2.57 12.61; Zn65 6.87 1.03 14.81; C66 6.38 4.49 15.15; C67 6.00 3.44 14.13; H68 6.70 5.49 14.69; H69 5.56 4.76 15.82; H70 7.27 4.22 15.72; H71 2.16 4.25 13.73; H72 5.04 2.96 14.53; C73 6.72 -0.79 17.06; C74 6.43 0.66 16.69; H75 6.49 -1.00 18.11; H76 6.14 -1.49 16.46; H77 7.78 -1.04 16.91; H78 5.37 0.90 16.84; H79 7.01 1.35 17.31"}, "notes_on_the_results": {"doubts": ["In its product's settled form a further bond (Zn–C) is 37% longer than in the gas, and so has all but parted."]}}, {"sort": "scission of its Zn–Et bond", "equation": "ZnEt₂ → ZnEt* + Et*", "reacting_bonds": {"where_the_path's_search_began": "over one Mo atom", "bonds_to_break": ["Zn65–C67"], "pairs_that_the_search_drew_together": ["Zn65–Mo49", "C67–Mo49"]}, "outcome": "One saddle was found on the path.", "doubts": ["Some of these results are doubtful; see the notes after them."], "values": [{"quantity": "barrier, from the bound molecule to the highest saddle", "eV": {"r²SCAN+rVV10": 0.03, "optB88-vdW": 0.01, "rev-vdW-DF2": 0.02, "RPBE": -0.02}, "agreement": "The slab's 3 methods with dispersion span 0.02 eV."}, {"quantity": "energy of the highest saddle, from the reactants apart", "eV": {"r²SCAN+rVV10": -2.01, "optB88-vdW": -1.67, "rev-vdW-DF2": -1.66, "RPBE": -0.39}, "agreement": "The slab's 3 methods with dispersion agree on the sign, and span 0.35 eV, or 17% of r²SCAN+rVV10's value. RPBE, without dispersion, has the same sign as r²SCAN+rVV10."}, {"quantity": "reaction energy with all the products on the surface, from the reactants apart", "eV": {"r²SCAN+rVV10": -2.75, "optB88-vdW": -2.35, "rev-vdW-DF2": -2.42, "RPBE": -1.14}, "agreement": "The slab's 3 methods with dispersion agree on the sign, and span 0.40 eV, or 15% of r²SCAN+rVV10's value. RPBE, without dispersion, has the same sign as r²SCAN+rVV10."}], "notes": ["In the potential, 6 of the 12 paths that were found reached the product with no saddle."], "states": [{"state": "the saddle", "is": "a saddle", "energy_eV": -2.01, "lengths_Å": {"Zn65–C67": 2.35, "Zn65–Mo49": 2.62, "C67–Mo49": 2.31}, "imaginary_wavenumber_per_cm": 68, "bonded_neighbours_Å": {"Mo49": "C67 2.31, Zn65 2.62, 10 Mo at 2.73 to 3.21", "Zn65": "C74 1.97, C67 2.35, Mo54 2.61, Mo49 2.62, Mo53 3.01, Mo50 3.13", "C67": "H71 1.11, H72 1.11, C66 1.53, Mo49 2.31, Zn65 2.35"}, "bader_charges_e": {"Mo49": 0.23, "Zn65": 0.35, "C67": -0.37, "sum over the atoms from the gas": -0.47}, "work_function_eV": 4.32, "dipole_e_Å": 0.32, "other_bonds_since_the_reactants": "Mo50–Zn65, Mo53–Zn65 and Mo54–Zn65 formed"}, {"state": "the path's end", "is": "a minimum", "energy_eV": -2.75, "lengths_Å": {"Zn65–C67": 3.58, "Zn65–Mo49": 2.77, "C67–Mo49": 2.46}, "bonded_neighbours_Å": {"Mo49": "H72 2.06, C67 2.46, 10 Mo at 2.69 to 3.20, Zn65 2.77", "Zn65": "C74 1.96, Mo54 2.67, Mo49 2.77, Mo50 2.80", "C67": "H71 1.12, H72 1.14, C66 1.52, Mo52 2.32, Mo64 2.33, Mo49 2.46"}, "bader_charges_e": {"Mo49": 0.14, "Zn65": 0.25, "C67": -0.49, "sum over the atoms from the gas": -0.65}, "work_function_eV": 4.33, "dipole_e_Å": 0.32, "other_bonds_since_the_reactants": "Mo49–H72, Mo50–Zn65, Mo52–C67, Mo52–H71, Mo54–Zn65, Mo64–C66, Mo64–C67 and Mo64–H70 formed"}], "notes_on_the_results": {"doubts": ["At the saddle none of the step's own bonds is clearly forming or breaking: each is either well beyond a bond's length or little changed by the unstable mode, in which H68 moves most. So it's either a very loose saddle or that of another motion on the way, such as a group's turning. Values that rest on it are this path's, and a better path may lie lower."]}}], "other_sorts_that_were_searched": [{"sort": "a reaction in which its Zn–C bond parts", "equation": "ZnEt₂ → ZnC₂H₅* + C₂H₅*", "outcome": "DFT followed it, but its top, its product or its rate was unsound, so its values are left out. As calculated it wasn't clearly faster than those that are given, though it might be."}], "rates": {"about": "Rates are by transition-state theory, from each named method's energies on r²SCAN+rVV10's structures, with a value for each temperature. The spread is the range of the methods' logarithms. rev-vdW-DF2 and optB88-vdW are close kin, so their agreement shows little. Gases are ideal, with their translation, rigid rotation, symmetry number and spin. Calculated vibrations are r²SCAN+rVV10's harmonic ones, of the whole molecule and of the surface's light atoms that it engages. A small imaginary one counts as real, and any under 50 cm⁻¹ is raised to that. Estimated vibrations come from a rule of ours, which turns a gas's rigid motions into soft vibrations and is fitted to calculated ones, so their prefactors are only typical ones. On 919 calculated states, most of them outside that fit, it misses the free energy's thermal part by 12% on average (about 13-fold in a rate at 280 °C), and by far more with bulky ligands, so it's shifted to match a like calculated state where there is one. Every site is taken to cover 0.2 nm², to match the calculated one, to ignore its neighbours and to trap each molecule that strikes it while it's empty. Desorption follows from that by detailed balance. “At once” marks a constant over kT/h, about 10¹³ s⁻¹, where this theory fails and no spread is given. A reaction's rate is how fast an unreacted site is converted for good, if that were its only reaction. A product can fall back until its by-product leaves, or until a further step uses it up, which is assumed to take a second. Only the time that a site spends unreacted is counted, so a rate can exceed that step's. An H atom that splits off an arriving molecule on a metal is assumed not to return. The rate includes the wait for a molecule, so it can't exceed the collisions, and methods that all reach that limit may still differ on the barrier. Tunnelling, other conformers and a weakly bound molecule's free gliding are left out, so the spread isn't the whole error. These are single steps on an ideal face, and not rates of growth.", "celsius": [150, 250, 350, 450], "gas_pressure_Pa": 10, "log10_collisions_with_a_site_per_second": [4.4, 4.3, 4.3, 4.2], "the_whole_molecule": {"vibrations": "calculated", "entropy_of_adsorption_J_per_mol_K_at_250_C_and_1_bar": -173, "desorption": {"log10_prefactor_per_second_at_250_C": 17.2, "arrhenius_activation_energy_eV_at_250_C": {"r²SCAN+rVV10": 2.0, "rev-vdW-DF2": 1.64, "optB88-vdW": 1.64}, "log10_rate_constant_per_second": {"r²SCAN+rVV10": [-6.7, -2.1, 1.0, 3.2], "rev-vdW-DF2": [-2.4, 1.4, 3.9, 5.7], "optB88-vdW": [-2.4, 1.4, 3.9, 5.7], "spread": [4.3, 3.5, 2.9, 2.5]}}, "log10_share_of_sites_taken_if_it_did_not_react": {"r²SCAN+rVV10": [0.0, 0.0, 0.0, 0.0], "rev-vdW-DF2": [0.0, 0.0, -0.2, -1.5], "optB88-vdW": [0.0, 0.0, -0.1, -1.4], "spread": [0.0, 0.0, 0.2, 1.5]}}, "reactions": [{"equation": "ZnEt₂ → C₄H₉Zn* + H*, by C–H scission", "vibrations": "calculated and estimated", "over_its_transition_state_from_the_bound_molecule": {"log10_prefactor_per_second_at_250_C": 13.3, "arrhenius_activation_energy_eV_at_250_C": {"r²SCAN+rVV10": 0.22, "rev-vdW-DF2": 0.16, "optB88-vdW": 0.18}, "log10_rate_constant_per_second": {"r²SCAN+rVV10": [10.8, 11.2, 11.6, 11.8], "rev-vdW-DF2": [11.4, 11.8, 12.0, 12.2], "optB88-vdW": [11.2, 11.6, 11.9, 12.1], "spread": [0.6, 0.6, 0.4, 0.4]}}, "log10_reverse_rate_constant_per_second": {"r²SCAN+rVV10": [-4.2, -0.8, 1.5, 3.2], "rev-vdW-DF2": [-3.1, 0.1, 2.3, 3.9], "optB88-vdW": [-2.0, 1.0, 3.1, 4.5], "spread": [2.2, 1.8, 1.6, 1.3]}, "log10_chance_that_a_colliding_molecule_reacts_before_it_leaves": {"r²SCAN+rVV10": [0.0, 0.0, 0.0, 0.0], "rev-vdW-DF2": [0.0, 0.0, 0.0, 0.0], "optB88-vdW": [0.0, 0.0, 0.0, 0.0], "spread": [0.0, 0.0, 0.0, 0.0]}, "log10_rate_per_site_per_second_if_it_were_the_only_reaction": {"r²SCAN+rVV10": [4.4, 4.3, 4.3, 4.2], "rev-vdW-DF2": [4.4, 4.3, 4.3, 4.2], "optB88-vdW": [4.4, 4.3, 4.3, 4.2], "spread": [0.0, 0.0, 0.0, 0.0]}}, {"equation": "ZnEt₂ → ZnEt* + Et*", "vibrations": "calculated", "over_its_transition_state_from_the_bound_molecule": {"log10_prefactor_per_second_at_250_C": 12.5, "log10_rate_constant_per_second": {"r²SCAN+rVV10": [12.3, 12.3, 12.3, 12.4], "rev-vdW-DF2": [12.4, 12.4, 12.5, 12.5], "optB88-vdW": [12.5, 12.5, 12.5, 12.5], "spread": [0.2, 0.2, 0.2, 0.1]}}, "log10_rate_per_site_per_second_if_it_were_the_only_reaction": {"r²SCAN+rVV10": [4.4, 4.3, 4.3, 4.1], "rev-vdW-DF2": [4.4, 4.3, 4.3, 3.5], "optB88-vdW": [4.4, 4.3, 4.2, 3.0], "spread": [0.0, 0.0, 0.1, 1.1]}}]}, "run_times": ["placing of the adsorbate's starts, by geometry alone: 4 s on 4 vCPUs (AMD EPYC).", "relaxations with a learned potential, and not DFT, 2 runs (79 atoms): 1 to 48 s each on one shared H100.", "anneals by molecular dynamics, and relaxations with a learned potential, and not DFT, 4 runs (79 atoms): 37 to 57 s each on one shared H100.", "search for poses with the learned potential PET-MAD-S 1.6.0 and D3 (79 atoms): 902 s on 16 vCPUs (AMD EPYC).", "r²SCAN+rVV10 relaxation, with the learned potential PET-MAD choosing the steps, 11 runs (64 to 79 atoms): 107 to 1,640 s each on 16 vCPUs (AMD EPYC, Intel Xeon).", "r²SCAN+rVV10 single point, with a search for lower electronic states, 13 runs (64 to 79 atoms): 547 to 2,873 s each on 16 vCPUs (AMD EPYC, Intel Xeon).", "r²SCAN+rVV10 relaxation of a molecule in the DFT code, with the learned potential PET-MAD choosing the steps (15 atoms): 70 s on 8 vCPUs (Intel Xeon).", "r²SCAN+rVV10 single point of a molecule in the DFT code, with a search for lower electronic states (15 atoms): 86 s on 8 vCPUs (Intel Xeon).", "search for the step's paths with the learned potential PET-MAD and D3(BJ), 2 runs (79 atoms): 2,272 to 2,442 s each on 16 vCPUs (AMD EPYC).", "r²SCAN+rVV10 search for saddles and their ends in the DFT code, with the learned potential PET-MAD choosing the steps, 3 runs (79 atoms): 1,477 to 2,518 s each on 32 vCPUs (AMD EPYC, Intel Xeon).", "rev-vdW-DF2 single point of a molecule in the DFT code, with a search for lower electronic states (15 atoms): 56 s on 8 vCPUs (Intel Xeon).", "optB88-vdW single point of a molecule in the DFT code, with a search for lower electronic states (15 atoms): 59 s on 8 vCPUs (Intel Xeon).", "RPBE single point of a molecule in the DFT code, with a search for lower electronic states (15 atoms): 32 s on 8 vCPUs (Intel Xeon).", "rev-vdW-DF2 single point, with a search for lower electronic states, 5 runs (64 to 79 atoms): 331 to 1,054 s each on 16 vCPUs (AMD EPYC, Intel Xeon).", "optB88-vdW single point, with a search for lower electronic states, 5 runs (64 to 79 atoms): 370 to 1,105 s each on 16 vCPUs (AMD EPYC, Intel Xeon).", "RPBE single point, with a search for lower electronic states, 5 runs (64 to 79 atoms): 315 to 1,421 s each on 16 vCPUs (AMD EPYC, Intel Xeon).", "rev-vdW-DF2 single points on 3 structures in the DFT code, with a search for lower electronic states, 2 runs (79 atoms): 1,145 to 1,543 s each on 16 vCPUs (AMD EPYC).", "optB88-vdW single points on 3 structures in the DFT code, with a search for lower electronic states, 2 runs (79 atoms): 1,017 to 1,891 s each on 16 vCPUs (AMD EPYC, Intel Xeon).", "RPBE single points on 3 structures in the DFT code, with a search for lower electronic states, 2 runs (79 atoms): 1,377 to 4,933 s each on 16 vCPUs (AMD EPYC, Intel Xeon).", "r²SCAN+rVV10 force constants by finite differences in the DFT code, 8 runs (79 atoms): 1,868 to 4,266 s each on 16 vCPUs (AMD EPYC, Intel Xeon).", "r²SCAN+rVV10 force constants by finite differences in the DFT code (15 atoms): 804 s on 8 vCPUs (Intel Xeon)."]}